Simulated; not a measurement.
{"formula": "Ba3InGa3", "space_group": "C2/m", "property": "electric field gradients and quadrupole couplings", "method": {"name": "r²SCAN", "program": "dft", "known_error": "In our tests on 74 crystals, none a known magnet or with a U, 83 quadrupole couplings lay typically 10% from the measured ones, but small ones can be far off, and in four salts with nearly degenerate d orbitals Fe's Mössbauer splittings were mostly 1.6 to 3 times too large."}, "notes": ["The gradients are for atoms at rest. Vzz is the tensor's principal value of largest size. A coupling is the size of eQVzz/h, for the isotope's tabulated quadrupole moment Q (Stone, IAEA, INDC(NDS)-0833, 2021). A site's number counts its element's sites in the structure's order.", "Spin–orbit coupling is left out, which can move the gradients at and beside In. In our tests it moved some heavy elements' by next to nothing, and Bi's in Bi₂Se₃ by over half.", "The gradients are those of the magnetic state, whose order, uneven filling of the orbitals or slight distortion can give a site a gradient or an asymmetry that the structure's symmetry forbids. Where it makes a site's atoms differ, the largest is given. An NQR line leaves out the hyperfine field of that order, which would split it."], "caution": "Some of these results are doubtful; see the notes after them.", "structure": {"cell": {"a": 11.68, "b": 5.193, "c": 15.912, "beta": 108.83}, "sites": [["Ba", "4i", 0.0169, 0, 0.2658], ["Ba", "4i", 0.1909, 0, 0.5738], ["Ba", "4i", 0.3459, 0, 0.8832], ["In", "4i", 0.3429, 0, 0.104], ["Ga", "4i", 0.0969, 0, 0.9698], ["Ga", "4i", 0.3229, 0, 0.2785], ["Ga", "4i", 0.4955, 0, 0.5775]], "relaxed_in": "r²SCAN", "starting_structure": "a calculated one from the Alexandria database"}, "values": {"sites": {"Ba1": {"Vzz_1e21_V_per_m2": 3.14, "asymmetry": 0.19, "isotope": "137Ba", "quadrupole_coupling_size_MHz": 17.9, "highest_NQR_line_MHz": 9.01}, "Ba2": {"Vzz_1e21_V_per_m2": 6.77, "asymmetry": 0.17, "isotope": "137Ba", "quadrupole_coupling_size_MHz": 38.6, "highest_NQR_line_MHz": 19.4}, "Ba3": {"Vzz_1e21_V_per_m2": 6.55, "asymmetry": 0.1, "isotope": "137Ba", "quadrupole_coupling_size_MHz": 37.4, "highest_NQR_line_MHz": 18.7}, "In": {"Vzz_1e21_V_per_m2": -3.04, "asymmetry": 0.79, "isotope": "115In", "quadrupole_coupling_size_MHz": 56.7, "highest_NQR_line_MHz": 8.95}, "Ga1": {"Vzz_1e21_V_per_m2": 2.08, "asymmetry": 0.52, "Vzz_axis": "along b", "isotope": "69Ga", "quadrupole_coupling_size_MHz": 8.58, "highest_NQR_line_MHz": 4.48}, "Ga2": {"Vzz_1e21_V_per_m2": 2.82, "asymmetry": 0.76, "Vzz_axis": "at 72° to its shortest bond (to Ga)", "isotope": "69Ga", "quadrupole_coupling_size_MHz": 11.7, "highest_NQR_line_MHz": 6.37}, "Ga3": {"Vzz_1e21_V_per_m2": 5.63, "asymmetry": 0.99, "isotope": "69Ga", "quadrupole_coupling_size_MHz": 23.3, "highest_NQR_line_MHz": 13.4}}}, "ground_state": {"method": "r²SCAN", "program": "dft", "energy_above_hull_meV_per_atom": 54, "magnetic_order": "ferromagnetic", "kind_of_order_is_decided_in_this_method": false}, "notes_on_the_results": {"notes": ["By Löwdin's projections, Ga1's p orbital along the axis of Vzz holds 0.68 electrons, and the two across it 0.72 each on average; Ga2's p orbital along the axis of Vzz holds 0.76 electrons, and the two across it 0.77 each on average; Ga3's p orbital along the axis of Vzz holds 0.71 electrons, and the two across it 0.78 each on average. These counts move charge from anions to cations, so they compare only between sites with like neighbours, and to about 0.03 electron. In our tests an imbalance of under 0.2 electron followed the gradient poorly.", "At Ba1, Ba2, Ba3 and In, a coarser mesh of k-points may change the gradient by up to a quarter, or by 0.04 × 10²¹ V/m² where it is small.", "Where the asymmetry is near 1, Vzz's sign and axis say little.", "The remaining notes are on the crystal's structure and ground state.", "The magnetic order is undecided, since a rougher run with opposed spins, which are slight within the atomic spheres, ended near or below parallel spins and wasn't followed up. DFT often gives a metal weak moments that the real one lacks, so this one's may not be real."]}, "run_times": {"this_property": ["r²SCAN single point with electric field gradients, 2 runs (14 atoms, spin-polarised): 67 s (225 k-points) and 2.5 min (432 k-points) on 16 vCPUs (AMD EPYC).", "r²SCAN single point (14 atoms, 225 k-points, spin-polarised): 92 s on 16 vCPUs (AMD EPYC).", "Together these used 82 vCPU-minutes."]}}